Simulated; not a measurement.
{"series": "Ti(N(CH3)2)2Cl2* → Ti(N(CH3)2)Cl2* + N(CH3)2*, on the clean faces of conductors", "what_changes": "the face", "about": "These values are gathered from the members' own records, and the series may have further members that aren't given here. A pair of members is compared in the methods that have both. The methods disagree on it if two put it in opposite orders, each by more than any stated margin, and it's otherwise too close to tell if one is within that margin. Signs are counted likewise. A percentage is null where the mean size is within the margin. Agreement between methods doesn't show that they're right.", "quantities": [{"quantity": "the reaction's energy, in eV", "methods_and_checks": ["Plane-wave PAW DFT. rev-vdW-DF2 made the structures and vibrations, from starts that learned potentials proposed, and r²SCAN+rVV10, optB88-vdW and RPBE are single points on those structures. optB88-vdW is close kin to rev-vdW-DF2, so their agreement shows little, and RPBE has no dispersion, so it binds large fragments too weakly. A star marks what is adsorbed. Each fragment is alone in its cell on a clean face, where a film that grows is crowded and rough. Energies are electronic, with no zero-point energy unless they say so. Against 9 binding energies of H, O and small molecules on Ru, Rh and Ir, derived from measurements, the mean absolute error was 0.33 eV (29% of the mean size) in rev-vdW-DF2, 0.49 (43%) in r²SCAN+rVV10, 0.33 (29%) in optB88-vdW and 0.29 (25%) in RPBE. In rev-vdW-DF2, all of them were too strong. RPBE's error is mostly that of NH₃ and two alkanes, which it binds too weakly or not at all. In rev-vdW-DF2, 7 differences between them of over 0.2 eV (0.61 on average) were 25% off, and 100% had the right sign. So rev-vdW-DF2 missed our pass mark (0.2 eV and 25%, with differences under 50% off and 85% right in sign). Trends between faces are barely tested. No measured case had a halogen, a precursor or a large ligand, or was on Mo or a compound. In all 26 whole reactions that were checked against tabulated enthalpies (of metal halides, carbonyls and RuO₄), all four methods put the way from the gaseous precursor to the film too far uphill, by a mean 1.6 to 1.9 eV a molecule (47% to 57% of the mean size). Their spread doesn't show this error, and how it's shared among the steps is unknown."], "members": [{"member": "Al₃Ti(110)", "rev-vdW-DF2": -0.13, "r²SCAN+rVV10": -0.13, "optB88-vdW": -0.13, "RPBE": -0.45}, {"member": "C49-TiSi₂(021)", "rev-vdW-DF2": -0.36, "r²SCAN+rVV10": -0.37, "optB88-vdW": -0.39, "RPBE": -0.53}, {"member": "C54-TiSi₂(111)", "rev-vdW-DF2": -0.03, "r²SCAN+rVV10": -0.02, "optB88-vdW": 0.04, "RPBE": -0.15}, {"member": "C54-TiSi₂(131)", "rev-vdW-DF2": -0.84, "r²SCAN+rVV10": -0.79, "optB88-vdW": -0.86, "RPBE": -1.3}, {"member": "TiN(100)", "rev-vdW-DF2": 1.1, "r²SCAN+rVV10": 1.2, "optB88-vdW": 1.1, "RPBE": 0.57}, {"member": "Ti₅Si₃(0001)", "note": "Ti(N(CH3)2)2Cl2* has no spin in r²SCAN+rVV10, which would make the slab a stronger magnet. Its energy includes rev-vdW-DF2's change with spin less the clean slab's, of 0.00 eV. Ti(N(CH3)2)Cl2* has no spin in r²SCAN+rVV10, which would make the slab a stronger magnet. Its energy includes rev-vdW-DF2's change with spin less the clean slab's, of -0.04 eV. Ti(N(CH3)2)Cl2* had the program's warning on its electronic state: unconfirmed state. N(CH3)2* has no spin in r²SCAN+rVV10, which would make the slab a stronger magnet. Its energy includes rev-vdW-DF2's change with spin less the clean slab's, of -0.04 eV. N(CH3)2* had the program's warning on its electronic state: unconfirmed state.", "rev-vdW-DF2": -1.01, "r²SCAN+rVV10": -0.99, "optB88-vdW": -0.83, "RPBE": -0.8}, {"member": "γ-TiAl(110)", "rev-vdW-DF2": 0.03, "r²SCAN+rVV10": 0.08, "optB88-vdW": 0.05, "RPBE": -0.2}], "agreement": {"margin": 0.05, "all methods but RPBE": {"on_each_member's_sign": {"agree": 5, "disagree": 0, "too_close_to_tell": 2}, "on_each_pair's_order": {"agree": 19, "disagree": 0, "too_close_to_tell": 2}}, "all methods": {"on_each_member's_sign": {"agree": 5, "disagree": 1, "too_close_to_tell": 1}, "on_each_pair's_order": {"agree": 19, "disagree": 1, "too_close_to_tell": 1}}, "r²SCAN+rVV10 against rev-vdW-DF2": {"on_each_member's_sign": {"agree": 5, "disagree": 0, "too_close_to_tell": 2}, "on_each_pair's_order": {"agree": 21, "disagree": 0}, "mean_difference": 0.0314, "mean_absolute_difference_as_percent_of_the_mean_size": 6.9, "mean_absolute_difference_in_changes_between_members_as_percent_of_their_mean_size": 5.6}, "optB88-vdW against rev-vdW-DF2": {"on_each_member's_sign": {"agree": 5, "disagree": 0, "too_close_to_tell": 2}, "on_each_pair's_order": {"agree": 19, "disagree": 0, "too_close_to_tell": 2}, "mean_difference": 0.0314, "mean_absolute_difference_as_percent_of_the_mean_size": 9.1, "mean_absolute_difference_in_changes_between_members_as_percent_of_their_mean_size": 9.9}, "RPBE against rev-vdW-DF2": {"on_each_member's_sign": {"agree": 5, "disagree": 0, "too_close_to_tell": 2}, "on_each_pair's_order": {"agree": 19, "disagree": 1, "too_close_to_tell": 1}, "mean_difference": -0.231, "mean_absolute_difference_as_percent_of_the_mean_size": 58.3, "mean_absolute_difference_in_changes_between_members_as_percent_of_their_mean_size": 36.3}}}, {"quantity": "the barrier, as the rise from the reactants to the highest of them, the top and the products, in eV", "methods_and_checks": ["Plane-wave PAW DFT. rev-vdW-DF2 made the structures and vibrations, from starts that learned potentials proposed, and r²SCAN+rVV10, optB88-vdW and RPBE are single points on those structures. optB88-vdW is close kin to rev-vdW-DF2, so their agreement shows little, and RPBE has no dispersion, so it binds large fragments too weakly. A star marks what is adsorbed. Each fragment is alone in its cell on a clean face, where a film that grows is crowded and rough. Energies are electronic, with no zero-point energy unless they say so. Against 15 barriers of small molecules on Ru, Rh, Ir and NiAl, derived from measurements (three are those of functionals that match molecular beams, one of them RPBE), the mean absolute error was 0.41 eV (46% of the mean size) in rev-vdW-DF2, 0.50 (55%) in r²SCAN+rVV10, 0.35 (39%) in optB88-vdW and 0.16 (18%) in RPBE. On average rev-vdW-DF2 put the 7 from the gas 0.56 eV (77%) too low, the 5 splittings on the surface 0.29 eV (31%) too low and the 3 recombinations 0.28 eV (22%) too high. In rev-vdW-DF2, 29 differences between them of over 0.2 eV (0.87 on average) were 58% off, and 86% had the right sign. So rev-vdW-DF2 missed our pass mark (0.2 eV and 25%, with differences under 50% off and 85% right in sign). RPBE met it. Trends between faces are barely tested. No measured case had a halogen, a precursor or a large ligand, or was on Mo or a silicide. In all 26 whole reactions that were checked against tabulated enthalpies (of metal halides, carbonyls and RuO₄), all four methods put the way from the gaseous precursor to the film too far uphill, by a mean 1.6 to 1.9 eV a molecule (47% to 57% of the mean size). Their spread doesn't show this error, and how it's shared among the steps is unknown."], "members": [{"member": "Al₃Ti(110)", "rev-vdW-DF2": 0.66, "r²SCAN+rVV10": 0.7, "optB88-vdW": 0.66, "RPBE": 0.53}, {"member": "C49-TiSi₂(021)", "rev-vdW-DF2": 0.43, "r²SCAN+rVV10": 0.46, "optB88-vdW": 0.38, "RPBE": 0.41}, {"member": "C54-TiSi₂(111)", "rev-vdW-DF2": 0.32, "r²SCAN+rVV10": 0.32, "optB88-vdW": 0.33, "RPBE": 0.22}, {"member": "C54-TiSi₂(131)", "note": "On PET-MAD the molecule broke as it landed in 18 of 112 tries, so it probably also has a faster way to split than this one.", "rev-vdW-DF2": 0.45, "r²SCAN+rVV10": 0.48, "optB88-vdW": 0.45, "RPBE": 0.45}, {"member": "TiN(100)", "rev-vdW-DF2": 1.63, "r²SCAN+rVV10": 1.75, "optB88-vdW": 1.62, "RPBE": 1.51}, {"member": "Ti₅Si₃(0001)", "note": "Ti(N(CH3)2)2Cl2* has no spin in r²SCAN+rVV10, which would make the slab a stronger magnet. Its energy includes rev-vdW-DF2's change with spin less the clean slab's, of 0.00 eV. Ti(N(CH3)2)Cl2* has no spin in r²SCAN+rVV10, which would make the slab a stronger magnet. Its energy includes rev-vdW-DF2's change with spin less the clean slab's, of -0.04 eV. Ti(N(CH3)2)Cl2* had the program's warning on its electronic state: unconfirmed state. N(CH3)2* has no spin in r²SCAN+rVV10, which would make the slab a stronger magnet. Its energy includes rev-vdW-DF2's change with spin less the clean slab's, of -0.04 eV. N(CH3)2* had the program's warning on its electronic state: unconfirmed state. The top has no spin in r²SCAN+rVV10, which would make the slab a stronger magnet. Its energy includes rev-vdW-DF2's change with spin less the clean slab's, of -0.01 eV. The top had the program's warning on its electronic state: unconfirmed state. On PET-MAD the molecule broke as it landed in 26 of 112 tries, so it probably also has a faster way to split than this one.", "rev-vdW-DF2": 0.53, "r²SCAN+rVV10": 0.67, "optB88-vdW": 0.61, "RPBE": 0.63}, {"member": "γ-TiAl(110)", "rev-vdW-DF2": 0.67, "r²SCAN+rVV10": 0.75, "optB88-vdW": 0.68, "RPBE": 0.57}], "agreement": {"margin": 0.05, "all methods but RPBE": {"on_each_member's_sign": {"agree": 7, "disagree": 0}, "on_each_pair's_order": {"agree": 17, "disagree": 0, "too_close_to_tell": 4}}, "all methods": {"on_each_member's_sign": {"agree": 7, "disagree": 0}, "on_each_pair's_order": {"agree": 16, "disagree": 2, "too_close_to_tell": 3}}, "r²SCAN+rVV10 against rev-vdW-DF2": {"on_each_member's_sign": {"agree": 7, "disagree": 0}, "on_each_pair's_order": {"agree": 18, "disagree": 0, "too_close_to_tell": 3}, "mean_difference": 0.0629, "mean_absolute_difference_as_percent_of_the_mean_size": 9.4, "mean_absolute_difference_in_changes_between_members_as_percent_of_their_mean_size": 14.1}, "optB88-vdW against rev-vdW-DF2": {"on_each_member's_sign": {"agree": 7, "disagree": 0}, "on_each_pair's_order": {"agree": 17, "disagree": 0, "too_close_to_tell": 4}, "mean_difference": 0.00571, "mean_absolute_difference_as_percent_of_the_mean_size": 3.4, "mean_absolute_difference_in_changes_between_members_as_percent_of_their_mean_size": 9.5}, "RPBE against rev-vdW-DF2": {"on_each_member's_sign": {"agree": 7, "disagree": 0}, "on_each_pair's_order": {"agree": 17, "disagree": 2, "too_close_to_tell": 2}, "mean_difference": -0.0529, "mean_absolute_difference_as_percent_of_the_mean_size": 12.2, "mean_absolute_difference_in_changes_between_members_as_percent_of_their_mean_size": 21.9}}}]}